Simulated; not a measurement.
{"formula": "RbKCaF4", "space_group": "I4mm", "property": "orbital make-up of the electronic states", "method": {"name": "r²SCAN, with Löwdin's projections of the states", "program": "our DFT code", "known_error": "In our tests on 61 crystals, our DFT code and VASP agreed within 0.05 eV on a centre and 1 point on a share nine times in ten, but another choice of orbitals often changes a share by 10 to 60% of itself, and typically moves a centre by 0.1 eV, or by 0.3 for an early metal's d and 0.7 for a metal's p."}, "notes": ["Our DFT code projects the states on free atoms' orbitals, made orthogonal by Löwdin's method, and our own script averages over energy, so counts and shares are approximate.", "A shell's centre is the mean energy of the middle 80% of its filled states, over all its element's atoms, and its marks are the means around their 10% and 90% points. Its count includes its share of the bonds, so a formally empty shell has one too.", "What a shell has below the lowest energy that is counted, as in the 2s bands of N, O and F, is left out, so its count can be short.", "Energies are from the valence-band top, and states are counted down to −12 eV, or −17 for Rb 4p and K 3p. A shell may have gaps between its marks, so its centre is a mean and needn't be a level. Weight in a distant band can pull a mark far out, and the centre too.", "The shares of the highest filled and the lowest empty state are means over any states that are degenerate with them. Those within 0.3 eV can differ, since a flatter band nearby can outweigh that state.", "The empty d shell of Ca is projected on for the shares, and not for the counts.", "The d shell of Ca is wide enough to take in part of the neighbours' states, so its weight in the filled states can be too high.", "These states are calculated without spin–orbit coupling, which would split Rb 4p.", "The remaining notes are on the crystal's structure and ground state.", "The gap of a halide in r²SCAN is typically 25 to 35% too narrow, by our tests."], "caution": "Some of these results are doubtful; see the notes after them.", "structure": {"cell": {"a": 4.399, "c": 13.737}, "sites": [["Rb", "2a", 0, 0, 0], ["K", "2a", 0, 0, 0.2931], ["Ca", "2a", 0, 0, 0.6471], ["F", "2a", 0, 0, 0.483], ["F", "2a", 0, 0, 0.8083], ["F", "4b", 0, 0.5, 0.1508]], "relaxed_in": "r²SCAN", "starting_structure": "a calculated one from the Alexandria database"}, "values": {"filled_shells": {"Rb 4p": {"electrons_per_atom": 6.0, "centre_eV": -7.21, "lower_mark_eV": -7.3, "upper_mark_eV": -7.1}, "K 3p": {"electrons_per_atom": 6.0, "centre_eV": -10.13, "lower_mark_eV": -10.2, "upper_mark_eV": -10.1}, "F 2p": {"electrons_per_atom": 5.8, "centre_eV": -0.74, "lower_mark_eV": -1.6, "upper_mark_eV": -0.1}}, "shares_within_0.3_eV_of_the_valence_band_top_percent": {"F 2p": 97, "Ca 3d": 1, "the rest": 2}, "shares_within_0.3_eV_of_the_conduction_band_bottom_percent": {"F 2p": 1, "Ca 3d": 1, "the rest": 98}, "shares_of_the_highest_filled_state_percent": {"F 2p": 97, "the rest": 3}, "shares_of_the_lowest_empty_state_percent": {"Ca 3d": 1, "the rest": 99}}, "ground_state": {"method": "r²SCAN", "program": "our DFT code", "energy_above_hull_meV_per_atom": 33, "magnetic_order": "none"}, "notes_on_the_results": {"notes": ["The highest energy at which Rb 4p holds most of the states is −7.09 eV, and the next band begins 4.95 eV above that. The highest energy at which K 3p holds most of the states is −10.09 eV, and the next band begins 2.75 eV above that.", "The rest of the states lies in shells that aren't named, such as most elements' outer s, or in no orbital, as between the atoms. At the conduction-band bottom it is so large that the named shells are a poor description. Most metals' empty p shells aren't projected on, so their neighbours' counts and shares take in part of that weight."]}, "run_times": {"this_property": ["Our DFT code, r²SCAN single point with density of states, 2 runs (7 atoms, 6×6×6 k-mesh, 13×13×13 k-mesh for the density of states): 21 to 22 s each on 16 vCPUs (Intel Xeon).", "Of these, the runs added for the analysis of the shells (methods run: r²SCAN) used 5.6 vCPU-minutes.", "Of these, the runs added for the analysis of the band edges (methods run: r²SCAN) used 5.9 vCPU-minutes.", "A calculation may also rest on runs that weren't added for it."]}}